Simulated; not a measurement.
{"formula": "K3La3USe8", "space_group": "R-3m", "property": "orbital make-up of the electronic states", "method": {"name": "r²SCAN+rVV10, with Löwdin's projections of the states", "program": "our DFT code", "known_error": "In our tests on 61 crystals, our DFT code and VASP agreed within 0.05 eV on a centre and 1 point on a share nine times in ten, but another choice of orbitals often changes a share by 10 to 60% of itself, and typically moves a centre by 0.1 eV, or by 0.3 for an early metal's d and 0.7 for a metal's p."}, "notes": ["Our DFT code projects the states on free atoms' orbitals, made orthogonal by Löwdin's method, and our own script averages over energy, so counts and shares are approximate.", "A shell's centre is the mean energy of the middle 80% of its filled states, over all its element's atoms, and its marks are the means around their 10% and 90% points. Its count includes its share of the bonds, so a formally empty shell has one too.", "Energies are from the valence-band top, and states are counted down to −12 eV, or −17 for K 3p, La 5d, U 6d and Se 4p. A shell may have gaps between its marks, so its centre is a mean and needn't be a level. Weight in a distant band can pull a mark far out, and the centre too.", "In reality the 5f states of U are much changed by spin–orbit coupling and by correlation, which are left out, so their figures are only a rough guide.", "The shares of the highest filled and the lowest empty state are means over any states that are degenerate with them. Those within 0.3 eV can differ, since a flatter band nearby can outweigh that state.", "The rest of the states lies in shells that aren't named, such as most elements' outer s, or in no orbital, as between the atoms. Most metals' empty p shells aren't projected on, so their neighbours' counts and shares take in part of that weight.", "The d shells of La and U are wide enough to take in part of the neighbours' states, so their weight in the filled states can be too high.", "The f shell of La is empty in the free atom, so its count is mixed in from other states, and its weight in the filled states depends much on the projection.", "These states are calculated without spin–orbit coupling, which would split Se 4p.", "The remaining notes are on the crystal's structure and ground state.", "A partly filled 5f shell has several states in r²SCAN, and a calculation can end in one that is up to 0.1 eV per atom above the lowest, with another gap and another ranking of the magnetic orders.", "The ground state's moments on uranium are the spins alone, without the orbital moments that spin–orbit coupling brings. The real moments on uranium, and their order, may be quite different, or they may vanish.", "r²SCAN puts the filled 5f levels of uranium too high and the empty ones too low, so the real gap may be much wider than r²SCAN's.", "With spin–orbit coupling a gap in r²SCAN+rVV10 is usually too narrow, so it needn't be nearer the real one than the gap without.", "r²SCAN+rVV10 can choose the wrong magnetic order, or give one to a crystal that really has none."], "caution": "The crystal's structure or ground state is in some doubt; see the notes after the results.", "structure": {"cell": {"a": 8.739, "c": 22.743}, "sites": [["K", "9d", 0.5, 0, 0.5], ["La", "9e", 0.5, 0, 0], ["U", "3a", 0, 0, 0], ["Se", "6c", 0, 0, 0.2614], ["Se", "18h", 0.1588, 0.8412, 0.0685]], "relaxed_in": "r²SCAN+rVV10", "starting_structure": "a calculated one from the Alexandria database"}, "values": {"filled_shells": {"K 3p": {"electrons_per_atom": 6.0, "centre_eV": -13.73, "lower_mark_eV": -13.8, "upper_mark_eV": -13.6}, "La 5d": {"electrons_per_atom": 1.7, "centre_eV": null, "lower_mark_eV": null, "upper_mark_eV": -1.7}, "La 4f": {"electrons_per_atom": 0.2, "centre_eV": -1.59, "lower_mark_eV": -3.4, "upper_mark_eV": -1.2}, "U 6d": {"electrons_per_atom": 2.3, "centre_eV": null, "lower_mark_eV": null, "upper_mark_eV": -2.0}, "U 5f": {"electrons_per_atom": 2.9, "centre_eV": -0.59, "lower_mark_eV": -1.9, "upper_mark_eV": 0.0}, "Se 4p": {"electrons_per_atom": 4.8, "centre_eV": -2.09, "lower_mark_eV": -3.0, "upper_mark_eV": -1.3}}, "shares_within_0.3_eV_of_the_valence_band_top_percent": {"U 5f": 85, "Se 4p": 11, "La 5d": 2, "La 4f": 1, "the rest": 1}, "shares_within_0.3_eV_of_the_conduction_band_bottom_percent": {"U 5f": 78, "Se 4p": 12, "La 5d": 5, "La 4f": 2, "the rest": 2}, "shares_of_the_highest_filled_state_percent": {"U 5f": 84, "Se 4p": 13, "La 4f": 1, "La 5d": 1, "the rest": 1}, "shares_of_the_lowest_empty_state_percent": {"U 5f": 80, "La 5d": 9, "Se 4p": 8, "La 4f": 1, "the rest": 2}}, "ground_state": {"method": "r²SCAN+rVV10", "program": "our DFT code", "energy_above_hull_meV_per_atom": 32, "magnetic_order": "antiferromagnetic", "kind_of_order_is_decided_in_this_method": false}, "notes_on_the_results": {"notes": ["Part of La 5d lies far down, among the s bands, which pull its lower mark down to −11.0 eV, and can pull its centre too, which comes out at −3.17 eV, so neither is given as a value.", "Part of U 6d lies far down, among the s bands, which pull its lower mark down to −12.2 eV, and can pull its centre too, which comes out at −3.87 eV, so neither is given as a value.", "The highest energy at which K 3p holds most of the states is −13.65 eV, and the next band begins 1.00 eV above that.", "The remaining notes are on the crystal's structure and ground state.", "The ground state's band edges weren't searched for again with spin–orbit coupling, so its gap with that may be too wide."]}, "run_times": {"this_property": ["Our DFT code, r²SCAN+rVV10 single point with density of states, with its SCF unconverged (30 atoms, 48 k-points, 256-point k-mesh for the density of states, spin-polarised): 21 min on 16 vCPUs (Intel Xeon).", "Our DFT code, r²SCAN+rVV10 single point with density of states (30 atoms, 48 k-points, 256-point k-mesh for the density of states, spin-polarised): 41 min on 32 vCPUs (Intel Xeon).", "Together these used 27 vCPU-hours."]}}